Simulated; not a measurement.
{"formula": "NbGaAl2", "space_group": "I-4m2", "property": "plasma frequency and Fermi velocity", "method": {"name": "r²SCAN", "program": "The DFT code and BoltzTraP2 26.3.1", "known_error": "In our tests on 28 metals, its plasma frequencies missed the measured ones by 13% in the median and were mostly too high, most of all in the magnets Fe and FeSn, at 1.7 and 2.6 times the measured."}, "notes": ["BoltzTraP2 interpolated the bands from 5252 irreducible k-points. The sums over the Fermi surface are at 300 K, without spin–orbit coupling. The plasma frequency is Drude's, unscreened. All electrons are taken to have one mean free path λ, which isn't calculated. Correlations that make electrons heavier are left out."], "caution": "Some of these results are doubtful; see the notes after them.", "values": {"plasma_frequency_eV": 1.37, "rms_fermi_velocity_1e5_m_per_s": 2.61, "resistivity_times_mean_free_path_1e-16_ohm_m2": 80.0, "lowest_plasma_frequency_eV": 1.0, "highest_plasma_frequency_eV": 1.9, "resistivity_times_mean_free_path_along_best_axis_1e-16_ohm_m2": 44.4, "resistivity_times_mean_free_path_along_worst_axis_1e-16_ohm_m2": 134}, "structure": {"cell": {"a": 3.81, "c": 8.599}, "sites": [["Nb", "2a", 0, 0, 0], ["Ga", "2c", 0, 0.5, 0.25], ["Al", "2b", 0, 0, 0.5], ["Al", "2d", 0, 0.5, 0.75]], "relaxed_in": "r²SCAN", "starting_structure": "a calculated one, made by putting other elements into a structure from the Materials Project or the Crystallography Open Database and relaxing it with the learned potential PET-OMat"}, "ground_state": {"method": "r²SCAN", "program": "dft", "energy_above_hull_meV_per_atom": 22, "magnetic_order": "none"}, "notes_on_the_results": {"notes": ["The plasma frequency is 1.00 eV in the ab plane and 1.90 along c, with a root mean square of 1.37. On their own k-mesh, these sums have 0.16 states per eV and atom at the Fermi level.", "The resistivity times λ is 134 × 10⁻¹⁶ Ω m² in the ab plane and 44.4 along c, with a harmonic mean of 80.0.", "In this method it has few carriers, whose number rests on a slight overlap of the bands, so these figures are only rough.", "The remaining notes are on the crystal's structure and ground state.", "The crystal lies 22 meV per atom above another structure of this formula, one from Alexandria in space group I4/mmm.", "The ground state's bands, in r²SCAN, touch or overlap only slightly, and that functional can close a real gap."]}, "run_times": {"this_property": ["r²SCAN single point with band energies, 7 runs (4 atoms, 800 k-points): from 9 s (bands at 114 k-points) to 24 s (bands at 725 k-points) on 4 vCPUs (AMD EPYC), summing to 1.8 min.", "r²SCAN single point with band energies, 3 runs (4 atoms, 800 k-points): from 16 s (bands at 1,881 k-points) to 20 s (bands at 2,626 k-points) on 16 vCPUs (AMD EPYC), summing to 52 s.", "BoltzTraP2, band interpolation and Boltzmann transport, 4 runs (4 atoms, 4 bands): from 4 s (114 irreducible k-points) to 31 s (1,881 irreducible k-points) on 4 vCPUs (AMD EPYC), summing to 46 s.", "BoltzTraP2, band interpolation and Boltzmann transport (4 atoms, 4 bands, 5,252 irreducible k-points): 2.9 min on 32 vCPUs (AMD EPYC).", "Together these used 2.0 vCPU-hours."]}}